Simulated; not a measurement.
{"formula": "CrNi5Cu2", "space_group": "I4/mmm", "property": "magnetic ground state among collinear orders", "method": {"name": "r²SCAN", "program": "dft", "known_error": "On metals of V to Ni other than oxides and halides in our tests, it told rightly whether a magnet has a net moment or is an antiferromagnet in 82 of 96, made strong magnets' net moments 14% too large on average, and gave moments to 13 of 22 that have no magnetic order. Its competing phases and elements may have used any of our builds. Put on one zero, their energies agreed within 0.13 meV per atom in nine of ten, but about one magnetic run in fifty ended in another state."}, "notes": ["The moments are spins alone, and a site's is that within a sphere whose radius is about 0.4 of its atom's shortest bond.", "A label such as Ni1 counts that element's sites, in the structure's order.", "Moments that are too large can reverse the polarisation's sign, as they do in iron.", "r²SCAN puts the magnetic metals Cr, Fe and Co too low in energy beside many of their compounds, so one that has been made can seem unstable, most of all where that element is among its competing phases.", "In our tests r²SCAN made most magnetic metals' net moments too large, a few by over half. A weak moment can be several times too large, and even a large one may not be real."], "caution": "Some of these results are doubtful; see the notes after them.", "values": {"magnetic_order": "ferromagnetic", "kind_of_order_is_decided_in_this_method": true, "net_moment_μB_per_formula_unit": 4.31, "magnetisation_T": 0.57, "site_moments_μB": {"Cr": 2.32, "Ni1": 0.63, "Ni2": 0.33}, "spin_polarisation_at_fermi_level_percent": -24, "list_of_orders": [{"order": "parallel spins", "energy_meV_per_magnetic_atom": 0}, {"order": "spins opposed in all of the Cr–Cr pairs at 3.54 Å and half at 7.43 Å", "energy_meV_per_magnetic_atom": 17.3}, {"order": "parallel spins with other moments on Ni", "energy_meV_per_magnetic_atom": 35}, {"order": "spins opposed in half of the Cr–Cr pairs at 3.54 Å and 3/4 at 7.43 Å", "energy_meV_per_magnetic_atom": 45}]}, "structure": {"cell": {"a": 3.538, "c": 13.996}, "sites": [["Cr", "2a", 0, 0, 0], ["Ni", "2b", 0, 0, 0.5], ["Ni", "8g", 0, 0.5, 0.1237], ["Cu", "4e", 0, 0, 0.2508]], "relaxed_in": "r²SCAN", "starting_structure": "a calculated one from the Alexandria database"}, "ground_state": {"method": "r²SCAN", "program": "dft", "energy_above_hull_meV_per_atom": 38}, "notes_on_the_results": {"notes": ["By their coarse meshes of k-points, the list's energies can be several meV off.", "The polarisation is averaged over about 0.1 eV, and is negative since it favours the minority spin.", "This is the lowest state found from eight collinear starts. The list's distances and energies, per magnetic atom, are from rougher runs with fewer k-points, on the structure relaxed from parallel spins. With the two compared states relaxed and with the full k-points, the best other state lies 16.8 meV per magnetic atom higher. The list leaves out further states, from +52 up. The atoms that count as magnetic here are all of the Cr and 1/5 of the Ni."]}}